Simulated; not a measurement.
{"step": "SiClI2* → SiI2* + Cl*", "face": "Mo₅Si₃(110)", "about": "Part of a network of reactions for the thermal atomic layer deposition of Mo5Si3 on itself. The slab was cut from the crystal at rev-vdW-DF2's lattice (a = 9.661, c = 4.905 Å), and is 6.8 Å thick, with its lowest 39% of atoms held and Si outermost. In rev-vdW-DF2 it had the lowest surface energy of 18 endings of 3 low-index faces that aren't polar, each in its smallest cell, at chemical potentials midway between those of the film's equilibria with its two neighbouring solids. In rev-vdW-DF2's tests of this slab with Cl, CO and an adatom, a finer k-mesh than the energies' moved an energy of adsorption by up to 0.01 eV (0.7%), a wider cell (where the site was the same) by 0.010 eV (0.5%), and more held layers by 0.11 eV (5.8%), where the percentages are of those energies' mean size.", "method": "Plane-wave PAW DFT in our DFT code. rev-vdW-DF2 made the structures and vibrations, from starts that learned potentials proposed, and r²SCAN+rVV10, optB88-vdW and RPBE are single points on those structures. optB88-vdW is close kin to rev-vdW-DF2, so their agreement shows little, and RPBE has no dispersion, so it binds large fragments too weakly. A star marks what is adsorbed. Each fragment is alone in its cell on a clean face, where a film that grows is crowded and rough. Energies are electronic, with no zero-point energy unless they say so. The slab is Mo30Si24, with its lowest 21 atoms held, in a cell of 1.01 nm² by 22.5 Å, with a dipole correction. Its k-mesh is 2×2 shifted for structures and 3×3 for energies, which are extrapolated from a Gaussian smearing of 0.2 eV. Each energy had a search for lower electronic states. rev-vdW-DF2's also tested for a magnet, and the other methods have spin only where it found one. Wavenumbers are with the slab held still, so by the reduced mass the stretch of a bond to one of its atoms is too low, by up to about half where that atom is much the lighter. Reactants and products are each at their lowest found, and apart, from runs that aren't among those timed here. Atoms count as bonded within 1.22 times the sum of their covalent radii plus 0.1 Å, and hollows of different stacking aren't told apart.", "search": "The learned potential PET-MAD began 18 scans and 40 guesses with the bonds half made, and refined the lowest, which it also tried at 24 other places. Another learned potential climbed from 32 copies of the lowest tops. DFT tried 3 of the lowest paths, and a lower one may exist. Moves between sites and conformers are taken to be faster than the step. One calculator jumped between all these structures, which is the likely cause of any warning on its trajectory's energy.", "known_errors": ["Against 15 barriers of small molecules on Ru, Rh, Ir and NiAl, derived from measurements (three are those of functionals that match molecular beams, one of them RPBE), the mean absolute error was 0.41 eV (46% of the mean size) in rev-vdW-DF2, 0.50 (55%) in r²SCAN+rVV10, 0.35 (39%) in optB88-vdW and 0.16 (18%) in RPBE. On average rev-vdW-DF2 put the 7 from the gas 0.56 eV (77%) too low, the 5 splittings on the surface 0.29 eV (31%) too low and the 3 recombinations 0.28 eV (22%) too high. In rev-vdW-DF2, 29 differences between them of over 0.2 eV (0.87 on average) were 58% off, and 86% had the right sign. So rev-vdW-DF2 missed our pass mark (0.2 eV and 25%, with differences under 50% off and 85% right in sign). RPBE met it. Trends between faces are barely tested. No measured case had a halogen, a precursor or a large ligand, or was on Mo or a silicide.", "A random 162 steps were searched again on PET-MAD alone, about three times as hard and from another seed. In rev-vdW-DF2 its top was over 0.1 eV lower (about 14% of a typical barrier) in 24, and that much higher in 11. Only 10 of the lower ones were converged saddles that lead to the products, and those were at most 0.5 eV lower.", "As a test of the program alone, VASP made r²SCAN+rVV10 single points on the same structures for 1099 steps of smaller fragments without spin. Its barriers differed from our DFT code's by a mean 0.004 eV (0.6% of their mean size), and by at most 0.03."], "outcome": "The top is a saddle that was converged on DFT's forces, with a negative curvature along its mode. DFT relaxations from its two sides gave the structures before and after it. Those could stop at 0.05 eV/Å, so either may be a shelf and no true minimum.", "top_above_the_reactants_eV": {"rev-vdW-DF2": 0.57, "r²SCAN+rVV10": 0.44, "optB88-vdW": 0.49, "RPBE": 0.05, "range": "0.52 eV, 134% of their mean size (0.13 eV without RPBE)"}, "reaction_energy_eV": {"rev-vdW-DF2": -0.68, "r²SCAN+rVV10": -0.9, "optB88-vdW": -0.77, "RPBE": -1.07, "range": "0.39 eV, 46% of their mean size (0.22 eV without RPBE)", "signs": "agree"}, "rates": {"about": "By transition-state theory, at kT/h over the highest in free energy of the top and the two sides, with no tunnelling, diffusion or count of equivalent paths. Where two fragments meet, a constant is per site, and is to be multiplied by both coverages. The adsorbate's atoms vibrate harmonically on a rigid slab, with imaginary modes and those under 50 cm⁻¹ raised to that, which understates the entropy of what is loosely bound.", "°C": [200, 300, 400], "forward": {"rev-vdW-DF2_zero_point_change_to_the_top_eV": 0.0, "rev-vdW-DF2_prefactor_over_the_top_at_300_°C_per_s": "4.0e+12", "log10_rate_constant_per_s": {"rev-vdW-DF2": [6.5, 7.6, 8.3], "r²SCAN+rVV10": [7.9, 8.7, 9.3], "optB88-vdW": [7.3, 8.2, 8.9], "RPBE": [12.1, 12.2, 12.2], "range": [5.6, 4.6, 3.9], "range_without_RPBE": [1.4, 1.1, 1.0]}}, "backward": {"rev-vdW-DF2_zero_point_change_to_the_top_eV": -0.01, "rev-vdW-DF2_prefactor_over_the_top_at_300_°C_per_s": "4.2e+12", "log10_rate_constant_per_s": {"rev-vdW-DF2": [-0.6, 1.7, 3.4], "r²SCAN+rVV10": [-1.5, 1.0, 2.7], "optB88-vdW": [-0.7, 1.6, 3.3], "RPBE": [0.8, 2.9, 4.4], "range": [2.3, 1.9, 1.7], "range_without_RPBE": [0.9, 0.7, 0.7]}}}, "in_rev-vdW-DF2": {"apart": {"SiClI2*": "Si to 1 Si; I to 2 Mo (×2)", "Cl*": "Cl to 2 Mo", "SiI2*": "Si to 2 Mo"}, "along_the_path": {"before": {"eV_against_the_top_on_the_structures_mesh": -0.32, "parting_Cl1–Si2_Å": 2.11, "bonded": "Si to 1 Mo and 1 Si; I to 1 Mo"}, "top": {"eV_against_the_top_on_the_structures_mesh": 0.0, "parting_Cl1–Si2_Å": 2.34, "bonded": "Cl to 1 Si; Si to 1 Mo"}, "after": {"eV_against_the_top_on_the_structures_mesh": -0.66, "parting_Cl1–Si2_Å": 4.08, "bonded": "Cl to 1 Si; Si to 2 Mo"}}, "at_the_top": {"bonds_to_the_slab_Å": {"Cl1–Si(s)": [2.44], "Si2–Mo(s)": [2.48]}, "own_bonds_Å": {"Cl1–Si2": 2.34, "Si2–I3": 2.52, "Si2–I4": 2.5}, "bader_charge_e": -0.47, "bader_charges_e": {"Cl1": -0.66, "Si2": 1.04, "I3": -0.42, "I4": -0.43}, "work_function_eV": {"clean": 4.92, "with_it": 5.15}, "d_band_centre_of_the_bonded_atoms_when_clean_eV": -0.32, "largest_move_of_a_slab_atom_Å": 0.14, "wavenumbers_cm-1": "9i 17 30 52 57 73 102 116 156 270 326 366", "structure_Å": "Cl1 0.00 0.00 2.41; Si2 -0.67 -2.08 1.57; I3 -2.92 -2.11 2.71; I4 0.75 -3.57 3.00; Si(s) 0.16 0.43 0.01; Mo(s) -0.32 -1.95 -0.88"}}, "run_times": ["a search for a fragment's poses with the learned potential PET-MAD (58 atoms): 453 s on 16 vCPUs (AMD EPYC).", "a search for a step's saddles with the learned potential PET-MAD (58 atoms): 788 s on 16 vCPUs (Intel Xeon).", "rev-vdW-DF2 search for a saddle and its ends in our DFT code, with the learned potential PET-MAD choosing the steps, 2 runs (58 atoms): 447 to 539 s each on 16 vCPUs (AMD EPYC).", "rev-vdW-DF2 relaxation of a slab in our DFT code (54 atoms): 20 s on 16 vCPUs (AMD EPYC).", "rev-vdW-DF2 single point on a slab in our DFT code, with a search for lower electronic states, 3 runs (54 to 58 atoms): 14 to 327 s each on 16 vCPUs (AMD EPYC, Intel Xeon).", "r²SCAN+rVV10 single point on a slab in our DFT code, with a search for lower electronic states, 2 runs (54 to 58 atoms): 105 to 168 s each on 16 vCPUs (Intel Xeon).", "optB88-vdW single point on a slab in our DFT code, with a search for lower electronic states, 2 runs (54 to 58 atoms): 19 to 67 s each on 16 vCPUs (AMD EPYC, Intel Xeon).", "RPBE single point on a slab in our DFT code, with a search for lower electronic states, 2 runs (54 to 58 atoms): 16 to 41 s each on 16 vCPUs (AMD EPYC, Intel Xeon).", "searches for saddles and their ends with a learned potential, and not DFT (58 atoms): 21 s on one shared H100.", "rev-vdW-DF2 force constants of an adsorbate by finite differences in our DFT code (58 atoms): 141 s on 16 vCPUs (AMD EPYC)."]}